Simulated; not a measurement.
{"formula": "Rb6PbCl8", "space_group": "R-3", "property": "refractive index and optical absorption", "method": {"name": "r²SCAN+rVV10 by independent particles, moved to HSE06's gap, without excitons, local fields, phonons or spin–orbit coupling", "program": "dft", "known_error": "In our tests on 54 crystals with direct gaps over 1.2 eV, it missed the refractive index measured below the gap by 3% on average, while Abbe numbers were about a quarter too high, and absorption near the edge was often only half the measured."}, "notes": ["The onsets share the error of HSE06's gap. In our tests on ten halides of Tl or Pb, HSE06 without spin–orbit coupling missed the measured gap by 0.3 eV on average, either way.", "In our tests on five halides of Tl or Pb, HSE06's gap with the coupling was 0.4 to 1.0 eV narrower than the measured one.", "Coordinates of k are in the reciprocal axes of the conventional cell.", "The remaining notes are on the crystal's structure and ground state.", "Without spin–orbit coupling, the gap in r²SCAN+rVV10 of a halide of Tl or Pb is typically about 10% too narrow.", "With spin–orbit coupling a gap in r²SCAN+rVV10 is usually too narrow, so it needn't be nearer the real one than the gap without."], "caution": "Some of these results are doubtful; see the notes after them.", "values": {"refractive_index_at_long_wavelengths": 1.66, "electronic_permittivity": 2.77, "refractive_index_at_589_nm": 1.69, "birefringence_at_long_wavelengths": 0.002, "birefringence_at_589_nm": 0.002, "abbe_number": 33, "onset_of_direct_absorption_at_1_per_μm_eV": 5.51, "onset_above_band_gap_eV": 0.04, "onset_of_direct_absorption_at_10_per_μm_eV": 5.52, "direct_absorption_at_589_nm_per_μm": 0, "efficiency_of_an_ideal_solar_cell_0.5_μm_thick_by_direct_absorption_percent": 0.0}, "structure": {"cell": {"a": 9.51, "c": 19.15}, "sites": [["Rb", "18f", 0.0156, 0.4044, 0.9199], ["Pb", "3a", 0, 0, 0], ["Cl", "6c", 0, 0, 0.3414], ["Cl", "18f", 0.0085, 0.2549, 0.0853]], "relaxed_in": "r²SCAN+rVV10", "starting_structure": "a calculated one from the Alexandria database"}, "ground_state": {"method": "r²SCAN+rVV10", "program": "dft", "energy_above_hull_meV_per_atom": 27, "magnetic_order": "none"}, "notes_on_the_results": {"notes": ["Every transition is moved up by 0.59 eV, which makes the least direct gap 5.51 eV, as in HSE06. The band gap in HSE06 is 5.47 eV, and without phonons nothing is absorbed between the two.", "The transition across r²SCAN+rVV10's least direct gap, at the zone-boundary point k = (0, 0, 1.5), is allowed: its Kane energy 2|p|²/m is 1.23 eV, as a mean over polarisations (0.00 across c and 3.7 along c).", "Up to 13 eV, the mean ε₂, smoothed by 0.1 eV, has peaks of 3.3 at 5.8 eV, 5.5 at 7.0 eV, 3.3 at 9.5 eV and 2.9 at 10.9 eV.", "Spin–orbit coupling, which is left out, narrows the least direct gap by 0.85 eV, and may move the onsets by as much."]}, "run_times": {"this_property": ["HSE06 single point with band energies (15 atoms, 16 k-points, bands at 4 k-points): 36 s on 16 vCPUs (Intel Xeon).", "r²SCAN+rVV10 single point with independent-particle optics (15 atoms, 50 k-points, 148 bands, k·p interpolation between the k-points): 31 s on 4 vCPUs (AMD EPYC).", "r²SCAN+rVV10 single point with independent-particle optics (15 atoms, 50 k-points, 1 k-point for the optics, 47 empty bands): 23 s on 4 vCPUs (AMD EPYC).", "Together these used 13 vCPU-minutes."]}}